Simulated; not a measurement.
{"formula": "TlAgPu2Cl8", "space_group": "P2/m", "property": "magnetic ground state among collinear orders", "method": {"name": "r²SCAN+rVV10", "program": "dft", "known_error": "On compounds of Ce, Yb and the actinides in our tests, it told rightly whether a magnet has a net moment or is an antiferromagnet in 29 of 41, and gave moments to 30 of 43 that have no magnetic order."}, "notes": ["The moments are spins alone, and a site's is that within a sphere whose radius is about 0.4 of its atom's shortest bond.", "The values with spin–orbit coupling rest on a further run, with no atom moved and the spins started along c. All the others leave it out. A small change in an actinide's spin doesn't show that the coupling matters little.", "A partly filled 5f shell has several states in r²SCAN, and a calculation can end in one that is up to 0.1 eV per atom above the lowest, with another gap and another ranking of the magnetic orders.", "The moments on plutonium are the spins alone, without the orbital moment, which opposes the spin and is usually as large or larger. The real moments on plutonium, and their order, may be quite different, or they may vanish. With five 5f electrons plutonium's real moment is about 1 μB at most, and with six it is zero, so a larger spin here doesn't mean a larger real moment.", "r²SCAN puts the filled 5f levels of plutonium too high and the empty ones too low, so the real gap may be much wider than r²SCAN's, as it was by 1.5 to 2 eV in our tests of three dioxides.", "With spin–orbit coupling a gap in r²SCAN+rVV10 is usually too narrow, so it needn't be nearer the real one than the gap without."], "caution": "Some of these results are doubtful; see the notes after them.", "structure": {"cell": {"a": 6.625, "b": 8.619, "c": 6.25, "beta": 94.81}, "sites": [["Tl", "1a", 0, 0, 0], ["Ag", "1b", 0, 0.5, 0], ["Pu", "2l", 0.5, 0.2576, 0.5], ["Cl", "2m", 0.2721, 0, 0.6042], ["Cl", "2n", 0.2684, 0.5, 0.6325], ["Cl", "4o", 0.2657, 0.2802, 0.1329]], "relaxed_in": "r²SCAN+rVV10", "starting_structure": "a calculated one from the Alexandria database"}, "values": {"magnetic_order": "antiferromagnetic", "kind_of_order_is_decided_in_this_method": true, "net_moment_μB_per_formula_unit": 0.0, "site_moments_μB": {"Pu": [4.69, -4.69]}, "with_spin_orbit": {"sizes_of_spin_moments_μB": {"Pu": 4.52}}, "without_it_on_the_same_k_points": {"sizes_of_spin_moments_μB": {"Pu": 4.69}}, "list_of_orders": [{"order": "the ground state's order (spins opposed in all of the Pu–Pu pairs at 4.18 Å, all at 4.44 Å, none at 6.25 Å and none at 6.63 Å)", "energy_meV_per_magnetic_atom": -0.8}, {"order": "spins opposed in all of the Pu–Pu pairs at 4.18 Å, all at 4.44 Å, none at 6.25 Å and all at 6.63 Å", "energy_meV_per_magnetic_atom": -0.8}, {"order": "spins opposed in all of the Pu–Pu pairs at 4.18 Å, all at 4.44 Å, all at 6.25 Å and none at 6.63 Å", "energy_meV_per_magnetic_atom": -0.8}, {"order": "spins opposed in all of the Pu–Pu pairs at 4.18 Å, all at 4.44 Å, all at 6.25 Å and all at 6.63 Å", "energy_meV_per_magnetic_atom": -0.7}, {"order": "parallel spins", "energy_meV_per_magnetic_atom": 0}]}, "ground_state": {"method": "r²SCAN+rVV10", "program": "dft", "energy_above_hull_meV_per_atom": 98}, "notes_on_the_results": {"notes": ["By their coarse meshes of k-points, the list's energies can be several meV off.", "The lowest orders that were compared lie within 1 meV per magnetic atom of each other, so in this method the crystal would order only below about 10 K, if at all, unless other pairs of spins couple more strongly.", "Spins are opposed in all of the Pu–Pu pairs at 4.18 Å and in all at 4.44 Å. The spins form alternating (010) layers, 4.2 to 4.4 Å apart.", "This is the lowest state found from 21 collinear starts. The list's distances and energies, per Pu, are from rougher runs with fewer k-points, on the structure relaxed from parallel spins. With the full k-points, and relaxed only where that promised a gain, this state lies 0.9 meV per Pu below parallel spins. Relaxing this order promised next to no gain, so its structure is the one to which the parallel start relaxed. The list leaves out further states, from −0.6 up."]}}